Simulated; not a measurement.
{"property": "cleavage", "host": "HfN", "host_structure": "rock-salt", "plane": "(1 0 0)", "series": ["The cleavage of rock-salt HfN", "The cleavage of rock-salt crystals on (1 0 0)"], "definition": "The work of separation is the energy to part the crystal at a cut, per unit area, and so is the sum of the two new faces' energies. The rigid one moves the two sides apart with no atom relaxed, and the traction is its slope with the opening. The cut is the one with the lowest relaxed work that was found in the plane's own cell, and the lowest work also counts any wider cell that was searched. Griffith's toughness is the stress intensity at which a sharp mode-I crack on this plane releases the lowest work, by anisotropic elasticity in plane strain. It is given as a range over the directions of the crack's front. It leaves out lattice trapping and plastic flow, so a ductile metal's real toughness is far higher. The z axis is the plane's normal, so a slab's upper face is (1 0 0).", "method": "r²SCAN in VASP 6.6.1 (a patched build), on 14 atoms that are 15.8 Å thick, in a cell of 3.20 × 3.20 Å, with about 12.5 Å of vacuum once they're apart. The learned potential PET-MAD ranked 2 cuts of the plane's own cell, and searched the lowest for other forms, in 34 relaxations from shakes and bursts of heat. It searched 2 doubled cells and the 2×2 one likewise, for reconstructions and stepped cuts, in 409 more. r²SCAN then relaxed the starts that are listed, and every value and structure here is DFT's. No atom was added or removed, and a reconstruction of a longer period would be missed. Forms in which N or O pairs as in a molecule were left out, where there was any other. Proposed forms in which a layer peels off were left out, since in a metastable crystal they begin another phase. So were clean faces on which the search's heat or hard shakes had put an atom on another element's site, or sunk one metal below another, which takes diffusion. The slab's middle, with 2 of its atoms, was held as in the crystal. The rest was relaxed on 81 k-points, and the energy is on 225 k-points, with Methfessel–Paxton smearing of 0.2 eV and, where its faces differ, a dipole correction. A relaxation had that only if the slab has a gap and its two vacuum levels differ by over 1 eV. The closed cell has the same points in the plane, and its cut was opened by lengthening its third vector, with fewer points along that as it opens, which can move the curve's tail by up to 3% of the work. All values are from plane waves to 600 eV and the PAW datasets Hf_sv_GW and N_GW_new. Stresses were corrected for the basis's Pulay stress. Moments, parallel on each face, were tried on any d elements among the atoms that lose bonds, and then also on any C or N that loses about three or more. A magnetic state is given if it's over 4 meV lower, so where moments are just setting in, a traction can be too high by a few per cent of the peak. PBEsol, RPBE and r²SCAN+rVV10 repeated the key energies, and the traction at r²SCAN's peak, as single points on its structures, strained to their own lattices, but for r²SCAN+rVV10, which is on r²SCAN's. The other functionals had the starting moments of r²SCAN's magnetic states, and tried no others. Bader's charges are from critic2. Neighbours are listed out to 2.76 Å, or to 1.22 times the nearest one's distance if that is more, and gaps are those on the k-mesh. There is no spin–orbit coupling, zero-point motion or temperature.", "known_errors": "The main method missed its check against published measurements, most of them taken from abstracts or at second hand: Griffith's toughness was off by 64% (1.3 MPa√m) at the median of 12 measured planes of metallic crystals, and too low in 9, as plastic flow adds to the real one, and the order was right in 60% of the pairs whose measurements differ by over 30%. The plane of lowest toughness was one that is seen to cleave most readily in 36 of 47 crystals. In a sample of planes, a finer k-mesh or a thicker slab moved the work by under 1%, but by 3% where a face reconstructs deeply. Single points in a second code, our DFT code, on the same structures gave most works within 2%, and all within about 4%. With dispersion a slab still attracts its images: twice the vacuum raised such functionals' works by up to 0.013 J/m², which is 3% of a layered crystal's. A harder search of the wider cells was then added wherever a wider form competes, except in metallic elements, but such a plane may have a still lower one. The traction is that of the cut of the lowest rigid work, and on the learned potential another cut's peak is over 10% lower in 4% of planes.", "rigid_work_of_separation_J_per_m2": {"r2SCAN": 3.86, "PBEsol": 3.93, "RPBE": 3.04, "r2SCAN+rVV10": 4.46}, "relaxed_work_of_separation_J_per_m2": {"r2SCAN": 3.38, "PBEsol": 3.45, "RPBE": 2.56, "r2SCAN+rVV10": 4.01}, "agreement_on_the_lowest_work": "The methods span 1.45 J/m², or 43% of their mean size.", "peak_traction_GPa": {"r2SCAN": 33.0, "PBEsol": 34.0, "RPBE": 27.9, "r2SCAN+rVV10": 34.9}, "agreement_on_the_traction": "The methods span 7 GPa, or 22% of their mean size.", "opening_at_the_peak_r2SCAN_ang": 0.45, "Griffith_toughness_r2SCAN_MPa_sqrt_m": [1.28, 1.3], "stiffness_along_the_normal_r2SCAN_GPa": 643, "cut": {"bonds_broken_in_the_cell": "2 Hf–N of 2.26 Å", "outermost_atoms": "1 Hf + 1 N on both faces", "gap_between_its_atomic_planes_ang": 2.26, "bonds_broken_per_nm2": 19.6, "rigid_work_per_broken_bond_r2SCAN_eV": 1.23}, "perfect_crystal_r2SCAN": {"space_group": "Fm-3m (225)", "conventional_cell_to_which_the_indices_refer": {"a_ang": 4.523}, "atoms": [{"element": "Hf", "neighbours_ang": "6 N at 2.261", "bader_charge_e": 1.97}, {"element": "N", "neighbours_ang": "6 Hf at 2.261", "bader_charge_e": -1.97}]}, "rigid_opening_r2SCAN": {"columns": ["opening_ang", "energy_J_per_m2", "traction_GPa"], "rows": ["0 | 0.0 | -0.29", "0.15 | 0.191 | 22.8", "0.3 | 0.613 | 31.6", "0.45 | 1.106 | 33.0", "0.6 | 1.585 | 30.7", "0.8 | 2.14 | 24.8", "1.05 | 2.654 | 14.7", "1.4 | 2.988 | 6.22", "1.9 | 3.201 | 3.18", "2.6 | 3.39 | 2.37", "3.6 | 3.596 | 1.72", "apart | 3.855 | –"]}, "starts_on_the_coarser_mesh_r2SCAN": [{"start": "the rigid cut", "work_J_per_m2": 3.38, "ended": "as the one given"}, {"start": "a shake of the best", "work_J_per_m2": 3.38}], "relaxed_slab_r2SCAN": {"work_function_eV": 2.1, "outermost_atoms_of_either_face": [{"element": "N", "depth_ang": 0.0, "moved_outwards_ang": 0.07, "moved_sideways_ang": 0.0, "neighbours_ang": "4 Hf at 2.269, 1 Hf at 2.350", "bader_charge_e": -1.92}, {"element": "Hf", "depth_ang": 0.19, "moved_outwards_ang": -0.12, "moved_sideways_ang": 0.0, "neighbours_ang": "1 N at 2.128, 4 N at 2.269", "bader_charge_e": 2.0}, {"element": "N", "depth_ang": 2.31, "moved_outwards_ang": 0.01, "moved_sideways_ang": 0.0, "neighbours_ang": "1 Hf at 2.128, 5 Hf at 2.260", "bader_charge_e": -1.97}, {"element": "Hf", "depth_ang": 2.35, "moved_outwards_ang": -0.02, "moved_sideways_ang": 0.0, "neighbours_ang": "5 N at 2.262, 1 N at 2.350", "bader_charge_e": 1.87}], "structure": {"cell_ang": [[3.198, 0.0, 0.0], [0.0, 3.198, 0.0], [0.0, 0.0, 26.1]], "atoms_ang": ["Hf 3.198 3.198 6.370", "N -1.599 1.599 6.185", "Hf 4.797 4.797 8.535", "N 0.000 3.198 8.498", "Hf 6.396 6.396 10.750", "N 1.599 4.797 10.800", "Hf 7.995 7.995 13.034", "N 3.198 6.396 13.034", "Hf 9.594 9.594 15.318", "N 4.797 7.995 15.267", "Hf 11.193 11.193 17.533", "N 6.396 9.594 17.570", "Hf 12.792 12.792 19.698", "N 7.995 11.193 19.883"]}}, "run_times": ["r²SCAN relaxation of the crystal, in VASP (2 atoms): 272 s on 16 vCPUs (AMD EPYC).", "a search of cuts and their faces on the learned potential PET-MAD (14 atoms): 72 s on 16 vCPUs (Intel Xeon).", "r²SCAN relaxation of a slab, in VASP (14 atoms): 667 s on 16 vCPUs (AMD EPYC).", "r²SCAN trial of moments, in VASP (14 atoms): 506 s on 16 vCPUs (AMD EPYC).", "r²SCAN relaxation of a slab, from a shake, in VASP (14 atoms): 941 s on 16 vCPUs (AMD EPYC).", "r²SCAN single point of the closed cell, in VASP (14 atoms): 254 s on 16 vCPUs (AMD EPYC).", "r²SCAN single point of a slab, in VASP, 2 runs (14 atoms): 304 to 1,027 s each on 16 vCPUs (AMD EPYC).", "r²SCAN single point of a partly opened cut, in VASP, 10 runs (14 atoms): 204 to 407 s each on 16 vCPUs (AMD EPYC, Intel Xeon).", "PBEsol relaxation of the crystal, in VASP (2 atoms): 43 s on 16 vCPUs (AMD EPYC).", "PBEsol single point of the closed cell, in VASP (14 atoms): 173 s on 16 vCPUs (AMD EPYC).", "PBEsol single point of a slab, in VASP, 2 runs (14 atoms): 272 to 393 s each on 16 vCPUs (AMD EPYC).", "PBEsol single point of a partly opened cut, in VASP (14 atoms): 204 s on 16 vCPUs (AMD EPYC).", "RPBE relaxation of the crystal, in VASP (2 atoms): 23 s on 16 vCPUs (AMD EPYC).", "RPBE single point of the closed cell, in VASP (14 atoms): 143 s on 16 vCPUs (AMD EPYC).", "RPBE single point of a slab, in VASP, 2 runs (14 atoms): 284 to 291 s each on 16 vCPUs (AMD EPYC).", "RPBE single point of a partly opened cut, in VASP (14 atoms): 315 s on 16 vCPUs (AMD EPYC).", "r²SCAN+rVV10 single point of the closed cell, in VASP (14 atoms): 357 s on 16 vCPUs (AMD EPYC).", "r²SCAN+rVV10 single point of a slab, in VASP, 2 runs (14 atoms): 447 to 491 s each on 16 vCPUs (AMD EPYC).", "r²SCAN+rVV10 single point of a partly opened cut, in VASP (14 atoms): 478 s on 16 vCPUs (AMD EPYC).", "a search of faces in a wider cell on the learned potential PET-MAD, 3 runs (28 to 56 atoms): 287 to 1,116 s each on 16 vCPUs (AMD EPYC).", "r²SCAN phonons and stiffness of the unstrained crystal, in VASP (32 atoms): 1,156 s on 32 vCPUs (AMD EPYC)."]}